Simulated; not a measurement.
{"material": "amorphous SiO₂/largely crystalline HfO₂ with an oxide layer of 75% Sr and 25% Eu", "family": "dipole layers between amorphous silica and largely crystalline hafnia", "design": {"dopant": "Eu", "codopant": "Sr", "share": 75}, "added_cations_1e14_per_cm2": {"Eu": 1.81, "Sr": 5.44}, "method": "Learned potentials made this structure. NEP89 quenched the two films, and PET-MAD relaxed them, and then, with every mass set to 25 u, melted the middle of the stack at 5000 K, held it at 3200 K for 4.5 ps, cooled it to 1400 K in 9 ps and then to 100 K, and relaxed it. r²SCAN in VASP at 420 eV (PAW, Γ point, dipole correction) then relaxed it for up to 12 steps, towards 0.12 eV/Å. Atoms tagged 0 stayed where the potentials put them, and those tagged 2 moved as one body. A threshold shift is the vacuum step of a blank, which is the same stack with a layer of HfO₂, less this stack's. The learned potential is poor for open 4f shells, so it melted Y in place of Eu, and only the DFT relaxation tells the two apart. There Eu is trivalent, with its 4f electrons held in the core, so their levels are left out of the gap. Our DFT code has no PAW file of Eu, Gd or Yb with 4f in the core, so VASP calculated these cells. The undoped ones are our DFT code's.", "check_against_measurements": "This method missed its check: for six elements, differences between mean shifts were 0.32 V off, where 0.25 was allowed and predicting no change gives 0.44. That supports a large change's direction, and not its size. The other quantities are unchecked. No measured shift was compared for Eu. Measured with Sr alone, in other stacks: the most negative of five caps of unknown dose (Kirsch et al., Applied Physics Letters, 2008), whose shifts were 0.25 to 0.6 V in size (Sivasubramani et al., VLSI Symposium 2007).", "limits": "There is no silicon channel, gate metal or fixed charge, and the layer was put at the interface by hand. The potentials have no explicit long-range electrostatics. PET-MAD's energies favour large dipoles more than r²SCAN's do, so it probably exaggerates differences between layers. The slab's free faces can set its gap. The melt's height is fixed by an assumed volume for each oxide, which the added thickness mostly repeats.", "note": "This is one small glass. Its step scatters from glass to glass by 0.6 to 1.2 V, depending on the layer, so only the mean of many is a prediction. A state's shares are of its weight inside VASP's PAW spheres, and another division would give other shares.", "zero_of_the_shifts": "The blank only adds HfO₂ to HfO₂, which should shift nothing, yet its vacuum step lies 0.26 ± 0.05 V from that of the stack with no layer, for an unknown cause. So the zero of these shifts is unsure by about that much, and those from the blank were mostly more negative than the measured ones.", "threshold_shift_of_all_cells_V": {"mean": -1.008, "standard_error": 0.083, "cells": 128, "mean_from_the_stack_with_no_layer": -0.743}, "r2SCAN": {"vacuum_step_hafnia_less_silica_eV": -2.219, "slab_gap_eV": 3.169, "highest_filled_state_shares": {"O": 0.99, "Si": 0.01, "Hf": 0.0, "Sr": 0.0, "Eu": 0.0}, "lowest_empty_state_shares": {"O": 0.15, "Si": 0.0, "Hf": 0.85, "Sr": 0.0, "Eu": 0.0}, "threshold_shift_V": 1.165, "largest_force_left_eV_per_angstrom": 0.264, "dopants": {"Eu": {"effective_coordination_number": 5.3, "oxygen_bond_angstrom": 2.327, "share_of_its_oxygens_on_Si": 0.6, "share_of_its_oxygens_on_Hf": 0.4}, "Sr": {"effective_coordination_number": 5.95, "oxygen_bond_angstrom": 2.591, "share_of_its_oxygens_on_Si": 0.59, "share_of_its_oxygens_on_Hf": 0.45}}, "Si_O_Si_bridges": 41, "oxygens_on_one_Si": 14, "O_O_bonds": 0}, "structure_from_the_learned_potentials": {"cell_angstrom": [10.5, 10.5, 29.0], "elements": "O Si O O O Si Si Si Si O O Si O O Si O O Si O O O Si O O O O O Si Si Si O O O O O Si O Si O Si O O O Si Si O O O Si Si O O Si O Si O O O O O O Si O O Si O O O O O O Si Hf O O Hf O Hf O Hf O O Hf O Hf O O O O O Hf Hf Hf O O Hf O O O Hf O Hf O Hf O O O O Hf Hf Hf Hf O Hf O O O Hf O O O O O Hf O Hf O O O O Hf O O O O Hf O O O O O Hf O O O O O Sr O O Sr Eu O O Eu Sr Sr Sr Sr O O", "tags": "00010110100001111010110111100011010001011100000110011110100001100101011122221121112222111111222122112222111122111222211221212211111221112122221111111111111111111", "positions_angstrom": [[9.705, 2.914, 5.162], [5.353, 4.503, 6.573], [2.316, 9.972, 5.687], [6.009, 3.757, 10.58], [0.91, 6.389, 7.502], [0.107, 8.252, 10.324], [4.436, 5.498, 15.555], [0.956, 6.766, 5.903], [2.252, 4.577, 11.088], [6.154, 0.969, 7.768], [7.594, 1.298, 5.6], [10.492, 2.656, 8.312], [0.578, 3.699, 7.217], [7.392, 8.656, 10.127], [4.765, 2.65, 10.947], [1.455, 7.424, 9.784], [2.338, 10.065, 10.082], [9.18, 1.547, 5.938], [5.393, 10.062, 9.896], [6.654, 5.392, 6.193], [9.429, 7.117, 16.316], [0.641, 10.292, 12.383], [1.204, 1.643, 8.69], [9.7, 0.097, 13.165], [0.503, 8.683, 11.869], [5.012, 4.072, 15.013], [9.062, 2.476, 12.144], [7.882, 5.614, 7.199], [3.874, 9.891, 6.223], [2.011, 6.292, 8.688], [7.893, 6.157, 14.656], [6.703, 6.182, 9.993], [5.508, 2.968, 6.056], [2.489, 5.845, 12.013], [10.183, 0.298, 5.589], [0.75, 9.684, 6.152], [4.953, 0.424, 5.52], [7.857, 7.278, 9.506], [9.308, 1.839, 7.537], [9.498, 6.017, 15.052], [10.258, 9.778, 9.839], [0.902, 3.848, 11.754], [0.666, 5.363, 5.08], [6.073, 1.426, 6.202], [3.725, 6.947, 6.386], [9.153, 5.271, 6.354], [5.13, 4.514, 8.194], [2.097, 4.907, 9.489], [10.436, 2.625, 11.255], [10.303, 4.247, 5.895], [4.221, 5.457, 5.928], [9.957, 3.104, 9.773], [1.145, 0.018, 9.15], [7.513, 0.263, 11.61], [6.332, 4.718, 9.324], [3.804, 10.355, 7.787], [0.696, 1.201, 11.469], [2.442, 7.147, 5.45], [4.506, 8.368, 6.148], [0.769, 9.697, 7.785], [0.193, 8.203, 5.686], [6.464, 9.622, 11.035], [5.592, 9.028, 12.228], [7.91, 7.113, 7.849], [4.909, 0.551, 8.737], [1.819, 10.124, 13.442], [7.689, 4.542, 8.42], [4.459, 1.875, 9.553], [3.37, 6.848, 7.982], [2.114, 3.05, 14.665], [9.395, 7.17, 10.078], [8.421, 1.029, 12.722], [0.864, 6.579, 23.481], [0.855, 2.576, 21.913], [0.863, 5.102, 22.098], [4.361, 1.325, 23.494], [8.08, 0.958, 18.292], [2.386, 10.244, 18.384], [2.613, 5.428, 23.914], [0.964, 2.456, 19.752], [4.389, 3.589, 18.178], [6.188, 9.037, 20.269], [6.111, 3.988, 22.387], [6.113, 0.176, 23.92], [0.86, 1.321, 23.493], [7.859, 10.355, 22.099], [4.366, 9.401, 18.289], [2.617, 3.816, 20.25], [6.387, 9.078, 15.99], [2.588, 8.739, 20.197], [5.972, 5.156, 18.587], [4.396, 2.439, 19.847], [7.862, 6.577, 23.484], [4.358, 7.825, 21.906], [0.861, 10.357, 22.092], [7.33, 7.364, 16.322], [2.61, 2.618, 23.868], [7.857, 2.578, 21.908], [5.337, 1.096, 16.405], [9.536, 10.064, 18.063], [6.114, 7.868, 23.861], [7.861, 1.326, 23.492], [4.362, 10.353, 22.105], [2.611, 3.986, 22.392], [9.587, 3.234, 20.059], [7.841, 8.826, 18.033], [2.807, 1.228, 19.71], [0.458, 0.758, 18.926], [6.111, 9.24, 22.389], [9.61, 9.242, 22.378], [6.136, 10.372, 17.654], [2.63, 4.89, 18.376], [5.863, 1.24, 19.377], [4.362, 6.572, 23.489], [2.605, 7.87, 23.859], [9.604, 2.622, 23.87], [7.857, 7.828, 21.899], [0.635, 7.708, 19.794], [1.25, 6.207, 18.672], [9.612, 5.433, 23.912], [4.361, 5.101, 22.098], [7.445, 3.758, 18.2], [9.612, 7.873, 23.849], [4.529, 7.956, 19.815], [4.358, 2.574, 21.908], [2.61, 9.239, 22.384], [4.068, 6.248, 18.838], [1.222, 3.412, 18.021], [9.905, 4.51, 15.499], [2.448, 0.686, 16.718], [7.842, 7.647, 19.77], [9.613, 0.178, 23.909], [6.112, 5.426, 23.912], [7.547, 6.355, 18.076], [9.897, 10.368, 16.227], [7.662, 2.445, 19.602], [2.607, 0.176, 23.912], [6.146, 6.514, 20.092], [7.861, 5.105, 22.096], [0.864, 7.827, 21.895], [6.108, 2.619, 23.863], [9.61, 3.99, 22.393], [6.036, 3.755, 20.288], [0.881, 8.853, 18.07], [9.556, 9.081, 20.168], [3.751, 6.431, 14.456], [7.606, 1.505, 14.001], [6.741, 3.753, 13.373], [9.502, 6.532, 19.938], [3.441, 3.523, 11.233], [0.092, 2.024, 15.358], [1.907, 5.118, 14.074], [5.59, 6.114, 16.564], [5.259, 1.971, 12.292], [3.616, 2.562, 16.1], [0.838, 8.735, 15.301], [3.203, 8.41, 11.594], [5.591, 0.127, 14.087], [9.63, 4.972, 18.003], [3.053, 5.015, 16.396], [0.229, 6.567, 14.153]]}, "structure_after_r2SCAN": {"cell_angstrom": [10.5, 10.5, 29.0], "elements": "O Si O O O Si Si Si Si O O Si O O Si O O Si O O O Si O O O O O Si Si Si O O O O O Si O Si O Si O O O Si Si O O O Si Si O O Si O Si O O O O O O Si O O Si O O O O O O Si Hf O O Hf O Hf O Hf O O Hf O Hf O O O O O Hf Hf Hf O O Hf O O O Hf O Hf O Hf O O O O Hf Hf Hf Hf O Hf O O O Hf O O O O O Hf O Hf O O O O Hf O O O O Hf O O O O O Hf O O O O O Sr O O Sr Eu O O Eu Sr Sr Sr Sr O O", "tags": "00010110100001111010110111100011010001011100000110011110100001100101011122221121112222111111222122112222111122111222211221212211111221112122221111111111111111111", "positions_angstrom": [[9.705, 2.914, 5.162], [5.353, 4.503, 6.573], [2.316, 9.972, 5.687], [5.974, 3.766, 10.574], [0.91, 6.389, 7.502], [0.094, 8.24, 10.317], [3.714, 5.685, 15.287], [0.956, 6.766, 5.903], [2.218, 4.576, 11.016], [6.154, 0.969, 7.768], [7.594, 1.298, 5.6], [10.492, 2.656, 8.312], [0.578, 3.699, 7.217], [7.401, 8.658, 10.132], [4.729, 2.678, 10.923], [1.44, 7.413, 9.783], [2.238, 10.058, 10.193], [9.18, 1.547, 5.938], [5.395, 10.069, 9.892], [6.654, 5.392, 6.193], [8.671, 7.17, 16.116], [0.685, 10.356, 12.236], [1.204, 1.643, 8.69], [9.714, 0.142, 13.072], [0.443, 8.683, 11.873], [4.277, 4.285, 14.665], [8.99, 2.494, 12.072], [7.882, 5.614, 7.199], [3.874, 9.891, 6.223], [2.011, 6.292, 8.688], [7.107, 6.347, 14.398], [6.691, 6.186, 9.989], [5.508, 2.968, 6.056], [2.389, 5.872, 11.911], [10.183, 0.298, 5.589], [0.75, 9.684, 6.152], [4.953, 0.424, 5.52], [7.851, 7.274, 9.504], [9.308, 1.839, 7.537], [8.698, 6.113, 14.825], [10.222, 9.775, 9.833], [0.824, 3.925, 11.686], [0.666, 5.363, 5.08], [6.073, 1.426, 6.202], [3.725, 6.947, 6.386], [9.153, 5.271, 6.354], [5.13, 4.514, 8.194], [2.087, 4.874, 9.422], [10.367, 2.676, 11.221], [10.303, 4.247, 5.895], [4.221, 5.457, 5.928], [9.924, 3.148, 9.735], [1.119, 0.018, 9.159], [7.417, 0.24, 11.682], [6.328, 4.722, 9.321], [3.804, 10.355, 7.787], [0.676, 1.286, 11.383], [2.442, 7.147, 5.45], [4.506, 8.368, 6.148], [0.769, 9.697, 7.785], [0.193, 8.203, 5.686], [6.428, 9.577, 11.03], [5.542, 8.96, 12.206], [7.91, 7.113, 7.849], [4.909, 0.551, 8.737], [1.841, 10.154, 13.318], [7.689, 4.542, 8.42], [4.435, 1.868, 9.553], [3.37, 6.848, 7.982], [1.273, 3.152, 14.479], [9.385, 7.153, 10.079], [8.384, 1.063, 12.697], [0.06, 6.648, 23.185], [0.052, 2.646, 21.617], [0.06, 5.171, 21.801], [3.558, 1.394, 23.198], [7.308, 1.022, 18.102], [1.6, 10.344, 18.133], [1.809, 5.497, 23.617], [0.177, 2.558, 19.465], [3.595, 3.681, 17.889], [5.388, 9.121, 19.98], [5.307, 4.057, 22.091], [5.31, 0.246, 23.624], [0.056, 1.391, 23.197], [7.056, 10.424, 21.803], [3.569, 9.509, 18.047], [1.823, 3.908, 19.953], [5.634, 9.14, 15.83], [1.794, 8.829, 19.935], [5.181, 5.26, 18.331], [3.589, 2.549, 19.559], [7.058, 6.647, 23.188], [3.554, 7.895, 21.61], [0.058, 10.426, 21.796], [6.581, 7.452, 16.114], [1.806, 2.688, 23.572], [7.053, 2.647, 21.612], [4.757, 1.182, 16.165], [8.771, 10.126, 17.829], [5.31, 7.937, 23.565], [7.057, 1.396, 23.196], [3.559, 10.422, 21.808], [1.808, 4.055, 22.096], [8.788, 3.307, 19.782], [7.08, 8.901, 17.804], [2.01, 1.336, 19.445], [-0.329, 0.879, 18.626], [5.308, 9.309, 22.093], [8.807, 9.312, 22.082], [5.393, 10.439, 17.475], [1.848, 4.979, 18.063], [5.058, 1.348, 19.126], [3.558, 6.642, 23.192], [1.802, 7.94, 23.562], [8.8, 2.691, 23.574], [7.054, 7.897, 21.603], [-0.138, 7.788, 19.516], [0.478, 6.282, 18.422], [8.809, 5.502, 23.615], [3.557, 5.171, 21.802], [6.63, 3.826, 17.928], [8.808, 7.942, 23.552], [3.722, 8.037, 19.529], [3.554, 2.643, 21.612], [1.806, 9.308, 22.088], [3.268, 6.321, 18.577], [0.399, 3.523, 17.734], [8.854, 4.549, 15.251], [1.676, 0.798, 16.495], [7.052, 7.721, 19.513], [8.809, 0.247, 23.613], [5.308, 5.496, 23.616], [6.77, 6.426, 17.86], [9.105, 10.394, 16.003], [6.853, 2.531, 19.332], [1.803, 0.245, 23.616], [5.335, 6.615, 19.824], [7.057, 5.174, 21.8], [0.06, 7.896, 21.599], [5.305, 2.688, 23.566], [8.806, 4.059, 22.096], [5.226, 3.853, 20.009], [0.107, 8.949, 17.836], [8.779, 9.16, 19.908], [3.053, 6.745, 14.301], [7.605, 1.579, 13.999], [6.475, 3.865, 13.54], [8.722, 6.636, 19.677], [3.389, 3.527, 11.206], [-0.682, 2.169, 15.411], [1.249, 5.231, 13.79], [4.856, 6.208, 16.353], [5.173, 2.038, 12.31], [2.943, 2.602, 15.734], [0.126, 8.899, 14.913], [3.115, 8.319, 11.824], [5.448, 0.204, 13.911], [8.827, 5.074, 17.782], [2.329, 5.144, 16.1], [-0.539, 6.586, 13.935]]}, "run_times": ["melt and quench of 2 cells with the learned potential PET-MAD, 64 runs (161 atoms): 1,931 to 5,747 s each on 4 vCPUs (AMD EPYC, Intel Xeon).", "r²SCAN relaxation in VASP, 128 runs (161 atoms): 1,063 to 5,224 s each on 16 vCPUs (AMD EPYC, Intel Xeon).", "HSE06 single point in VASP, 4 runs (161 atoms): 1,303 to 2,457 s each on 16 vCPUs (AMD EPYC, Intel Xeon)."]}